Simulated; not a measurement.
{"formula": "Pd4PtAg", "space_group": "Fddd", "property": "Bader charges", "method": {"name": "r²SCAN, with Bader's analysis of the density", "program": "our DFT code", "known_error": "In our tests on over 100 crystals, our DFT code's and VASP's mean charges of an element differed by 0.01 e in the median, and by about 0.3 e at most, in perchlorates, where our DFT code's match a calculation with all the electrons."}, "notes": ["A Bader charge is not an oxidation state: in a salt it's usually smaller, and in an alloy it also counts how the atoms share the space.", "Our own script averages the atoms' charges, and gives any maximum of the density on a bond between two like atoms of a non-metal or metalloid to those atoms.", "Electrons between the atoms, as in an electride, count as an atom's unless the density has a maximum there.", "The values leave out spin–orbit coupling.", "The remaining notes are on the crystal's structure and ground state.", "The magnetic orders were compared without spin–orbit coupling, which is strong on Pt, and can change which is lowest."], "caution": "The crystal's structure or ground state is in some doubt; see the notes after the results.", "structure": {"origin_choice": 2, "cell": {"a": 5.61, "b": 7.85, "c": 16.711}, "sites": [["Pd", "16g", 0.125, 0.125, 0.2892], ["Pd", "16g", 0.125, 0.125, 0.4559], ["Pt", "8a", 0.125, 0.125, 0.125], ["Ag", "8b", 0.125, 0.125, 0.625]], "relaxed_in": "r²SCAN", "starting_structure": "a calculated one from the Alexandria database"}, "values": {"mean_charges_e": {"Pd": 0.01, "Pt": -0.24, "Ag": 0.19}, "mean_basin_volumes_Å3": {"Pd": 15.1, "Pt": 17.2, "Ag": 14.5}}, "ground_state": {"method": "r²SCAN", "program": "our DFT code", "energy_above_hull_meV_per_atom": 20, "magnetic_order": "ferromagnetic"}, "notes_on_the_results": {"notes": ["The remaining notes are on the crystal's structure and ground state.", "DFT often gives a metal weak moments that the real one lacks, so this one's may not be real.", "Spin–orbit coupling takes the ground state's density of states at the Fermi level from 0.98 to 1.21 per eV per atom. So large a change may come from a sharp peak, and is then unreliable.", "Spin–orbit coupling takes the ground state's largest spin moment from 0.43 to 0.30 μB."]}, "run_times": {"this_property": ["Our DFT code, r²SCAN single point with Bader charges (12 atoms, 495 k-points, spin-polarised): 74 s on 16 vCPUs (Intel Xeon)."]}}